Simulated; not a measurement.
{"formula": "Fr2PtH6", "space_group": "Fm-3m", "property": "band gap", "method": {"name": "HSE06, without phonons or spin–orbit coupling, but for the values that name the coupling", "program": "dft", "known_error": "In our tests on nine compounds of Pd, Pt or Ir without moments, none an oxide, fluoride or chloride, HSE06 missed the measured gap by 0.3 eV on average, either way."}, "notes": ["The change that spin–orbit coupling makes to the gap is from HSE06 made self-consistent with it.", "The remaining notes are on the crystal's structure and ground state.", "Nearly all the compounds of Fr from which the hull is built are copies of like elements' compounds, so a missing competing phase is likelier than usual."], "values": {"band_gap_eV": 4.87, "gap_type": "direct", "valence_top_at": "X", "conduction_bottom_at": "X", "least_direct_gap_eV": 4.87, "band_gap_with_spin_orbit_eV": 4.82, "least_direct_gap_with_spin_orbit_eV": 4.82}, "structure": {"cell": {"a": 9.158}, "sites": [["Fr", "8c", 0.25, 0.25, 0.25], ["Pt", "4a", 0, 0, 0], ["H", "24e", 0.1793, 0, 0]], "relaxed_in": "r²SCAN", "starting_structure": "a guess, made by putting other elements into another crystal's structure, with its cell estimated from like compounds, by learned potentials and a fit to DFT's volumes"}, "ground_state": {"method": "r²SCAN", "program": "dft", "energy_above_hull_meV_per_atom": 0, "band_gap_eV": 4.24, "band_gap_with_spin_orbit_eV": 4.18, "magnetic_order": "none"}, "run_times": {"this_property": ["HSE06 single point with band energies, 3 runs (9 atoms, 3×3×3 k-mesh): from 5 s (bands at 3 k-points) to 7 s (bands at 1 k-point) on 16 vCPUs, summing to 18 s.", "HSE06+SOC single point with band energies (9 atoms, 3×3×3 k-mesh, bands at 1 k-point): 4.0 min on 32 vCPUs (AMD EPYC).", "Together these used 2.2 vCPU-hours."]}}